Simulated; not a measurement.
{"formula": "Sc3Ga2Al4", "space_group": "C2/m", "property": "Bader charges", "method": {"name": "r²SCAN, with Bader's analysis of the density", "program": "our DFT code", "known_error": "In our tests on over 100 crystals, our DFT code's and VASP's mean charges of an element differed by 0.01 e in the median, and by about 0.3 e at most, in perchlorates, where our DFT code's match a calculation with all the electrons."}, "notes": ["Sites are numbered by element in the order of the structure's list, and are given only where an element's atoms differ by 0.05 e or more.", "A Bader charge is not an oxidation state: in a salt it's usually smaller, and in an alloy it also counts how the atoms share the space.", "Our own script averages the atoms' charges, and gives any maximum of the density on a bond between two like atoms of a non-metal or metalloid to those atoms.", "Electrons between the atoms, as in an electride, count as an atom's unless the density has a maximum there."], "values": {"mean_charges_e": {"Sc": 1.36, "Ga": -1.93, "Al": -0.06}, "charges_of_unlike_sites_e": {"Al1": 0.15, "Al2": -0.26}, "mean_basin_volumes_Å3": {"Sc": 12.2, "Ga": 26.8, "Al": 17.8}}, "structure": {"cell": {"a": 9.972, "b": 4.388, "c": 8.258, "beta": 116.9}, "sites": [["Sc", "2a", 0, 0, 0], ["Sc", "4i", 0.3321, 0, 0.3354], ["Ga", "4i", 0.3882, 0, 0.721], ["Al", "4i", 0.0489, 0, 0.3813], ["Al", "4i", 0.2731, 0, 0.9381]], "relaxed_in": "r²SCAN", "starting_structure": "a calculated one from the Alexandria database"}, "ground_state": {"method": "r²SCAN", "program": "our DFT code", "energy_above_hull_meV_per_atom": 33, "magnetic_order": "none"}, "run_times": {"this_property": ["Our DFT code, r²SCAN single point with Bader charges (9 atoms, 576 k-points): 14 s on 16 vCPUs (AMD EPYC)."]}}